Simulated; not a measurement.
{"formula": "C10H16N4O5", "space_group": "C2/c", "property": "effective masses", "method": {"name": "r²SCAN+rVV10 without spin–orbit coupling or phonons, as the bare bands' conductivity masses, averaged over each edge's carriers at 300 K", "program": "The DFT code and BoltzTraP2 26.3.1"}, "notes": ["A carrier's mass is the harmonic mean over directions.", "The distance to the next band is the least at one k-point, among the states within 0.1 eV of the edge.", "A density-of-states mass gives the effective density of states at 300 K, and can lie under the conductivity mass where a band isn't parabolic.", "Values are capped at 50 mₑ. A heavier mass is only rough, and the interpolation's noise can make it far too light.", "Coordinates of k are in the reciprocal axes of the conventional cell.", "The remaining notes are on the crystal's structure and ground state.", "In a crystal of molecules, the gap in r²SCAN+rVV10 was typically 35 to 45% narrower than by G₀W₀ in our tests."], "values": {"electron_mass_mₑ": 29, "electron_masses_by_direction_mₑ": {"at 17° from [10−1]": 21, "along b": 24, "at 8° from [101]": "over 50"}, "electron_density_of_states_mass_mₑ": 15, "effective_density_of_conduction_states_at_300_K_per_cm3": 1.4e+21, "conduction_bottom_at": "Γ", "distance_to_the_next_conduction_band_eV": 0.0, "hole_mass_mₑ": 3.7, "hole_masses_by_direction_mₑ": {"along b": 2.3, "along a": 2.7, "normal to the ab plane": "over 50"}, "hole_density_of_states_mass_mₑ": 7.5, "effective_density_of_valence_states_at_300_K_per_cm3": 5.1e+20, "valence_top_at": "zone-boundary point k = (0.5, 0.5, 0)", "distance_to_the_next_valence_band_eV": 0.0}, "structure": {"cell": {"a": 8.981, "b": 13.484, "c": 10.41, "beta": 100.66}, "sites": [["C", "8f", 0.0973, 0.0823, 0.1186], ["C", "8f", 0.1329, 0.1773, 0.9098], ["C", "8f", 0.1621, 0.1034, 1.0006], ["C", "8f", 0.1889, 0.4172, 0.145], ["C", "8f", 0.2099, 0.2986, 0.5168], ["H", "8f", -0.0071, 0.1243, 0.1155], ["H", "8f", 0.0537, 0.238, 0.9017], ["H", "8f", 0.0601, 0.3815, 0.7036], ["H", "8f", 0.0717, 0.0034, 0.1254], ["H", "8f", 0.1077, 0.4486, 0.1978], ["H", "8f", 0.1762, 0.1033, 0.2073], ["H", "8f", 0.1863, 0.4792, 0.4915], ["H", "8f", 0.2282, 0.2059, 0.7386], ["O", "4e", 0, 0.5756, 0.25], ["O", "8f", 0.1831, 0.3046, 0.6314], ["O", "8f", 0.1794, 0.3625, 0.4291], ["N", "8f", 0.2269, 0.1628, 0.8212], ["N", "8f", 0.2258, 0.4541, 0.0363]], "relaxed_in": "r²SCAN+rVV10", "starting_structure": "a measured one from the Crystallography Open Database"}, "ground_state": {"method": "r²SCAN+rVV10", "program": "dft", "energy_above_hull_meV_per_atom": 143, "magnetic_order": "none"}, "notes_on_the_results": {"notes": ["Electrons, whose edge lies at Γ: 20.9 mₑ at 17° from [10−1], 24.0 along b and 73 at 8° from [101], with a harmonic mean of 29.1. Their density-of-states mass, with all bands and valleys, is 14.8 mₑ. At the edge's own wavevector, the next band lies 0.02 eV higher. Among the states within 0.1 eV of the edge, that vertical distance falls to zero.", "Holes, whose edge lies at the zone-boundary point k = (0.5, 0.5, 0): 2.28 mₑ along b, 2.70 along a and 150 normal to the ab plane, with a harmonic mean of 3.68. Their density-of-states mass, with all bands and valleys, is 7.46 mₑ. At the edge's own wavevector, the next band lies 0.20 eV lower. Among the states within 0.1 eV of the edge, that vertical distance falls to zero."], "on_the_method": {"known_error": "We have no test on crystals of molecules or on bands as narrow as its electrons' and holes', whose masses depend strongly on the functional, and whose real carriers often hop as small polarons."}}, "run_times": {"this_property": ["r²SCAN+rVV10 single point with band energies, 5 runs (70 atoms, 18 k-points): from 25 s (bands at 32 k-points) to 97 s (bands at 320 k-points) on 16 vCPUs, summing to 4.5 min.", "BoltzTraP2, band interpolation and Boltzmann transport (70 atoms, 8 bands, 453 irreducible k-points): 5 s on 4 vCPUs (AMD EPYC).", "Together these used 73 vCPU-minutes."]}}